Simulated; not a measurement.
{"formula": "CrNiSi", "space_group": "Pnma", "property": "dilute substitutional solute", "of": {"solute": "Bi"}, "method": {"name": "r²SCAN supercell, relaxed in a fixed cell and corrected for its strain", "program": "dft", "known_error": "In pure non-magnetic metals, plain r²SCAN missed 22 measured heats of solution by 0.13 eV on average and up to 0.5, 32 changes of volume by 0.6 Å³ and up to 3.8, with transition metals' the worst, and 18 bindings with a vacancy by 0.07 eV and up to 0.2, and all three heats at saturation were 0.3 to 0.7 eV too high; no compound was checked; no magnet was checked in this functional."}, "notes": ["One atom of Bi took the place of one of Si or Cr or Ni in an antiferromagnetic supercell of 72 atoms that repeats every 9.7 Å, and the atoms were relaxed in the fixed cell. Each of six unlike sites was calculated.", "The remaining notes are on the crystal's structure and ground state.", "r²SCAN can give a metal moments that are too large, or that the real one lacks, and can choose the wrong order.", "r²SCAN's large moments on Cr made several metals' volumes over 5% too large in our tests."], "caution": "The crystal's structure or ground state is in some doubt; see the notes after the results.", "values": {"replaces": "Si", "heat_of_solution_from_its_element_eV": 2.15, "chemical_potential_of_the_replaced_atom_for_that_heat_from_its_element_eV": -0.9, "heat_of_solution_at_saturation_eV": 2.15, "change_of_volume_Å3_per_solute_atom": 16.8}, "structure": {"cell": {"a": 5.879, "b": 3.684, "c": 6.808}, "sites": [["Cr", "4c", 0.0178, 0.25, 0.1774], ["Ni", "4c", 0.1541, 0.25, 0.5624], ["Si", "4c", 0.2741, 0.25, 0.8769]], "relaxed_in": "r²SCAN", "starting_structure": "a calculated one from the Materials Project"}, "ground_state": {"method": "r²SCAN", "program": "dft", "energy_above_hull_meV_per_atom": 0, "magnetic_order": "antiferromagnetic"}, "notes_on_the_results": {"notes": ["Its heat of solution on Si is 2.15 eV, counted from rhombohedral Bi (space group R-3m). That is for the growth of the host that favours the solute most, with a chemical potential, counted from the element at 0 K, of −0.90 eV for Si, in equilibrium with elemental Cr and solid Cr₆Ni₁₆Si₇ from the Materials Project. The heat would be 2.37 eV on Si, 3.47 eV on Cr, 3.66 eV on Cr, 4.69 eV on Ni and 5.01 eV on Ni, in the growth that favours each. So those differences needn't be site preferences. The Bi prefers the site of Si to that of Cr by 1.64 eV where the host is grown poorest in Si, the site of Si to that of Cr by 0.65 eV where it is poorest in Cr, and the site of Si to that of Cr by 0.92 eV where it is poorest in Ni. None of the compounds of Bi that were calculated would form first in that growth, so the heat at saturation is the same. The higher the heat at saturation, the less dissolves.", "With the Bi on Si, relaxing moves the nearest atoms: 4 Ni by 0.20 Å outwards on average; 5 Cr by 0.16 Å outwards on average. The Bi ends 0.06 Å off the site, and as nearest neighbours has 4 Ni at 2.47 to 2.51 Å and 5 Cr at 2.71 to 2.74 Å. By the cell's stress and the host's bulk modulus, each atom of Bi would swell the crystal by 16.8 Å³, or 137% of a mean atom's volume. For the fixed cell's strain, 0.10 eV has been taken off its energy there. For a large misfit, larger cells changed the heats by up to 0.2 eV in our three tests, and may change them by more. The Bi itself has next to no moment. The cell has a net moment of 0.22 μB.", "On Si the Bi would change the volume by +17.2 Å³, and has 4 Ni at 2.46 to 2.51 Å and 5 Cr at 2.68 to 2.78 Å. On Cr it would change the volume by +17.1 Å³, and has 6 Ni at 2.67 to 2.82 Å, 5 Si at 2.72 to 2.79 Å and 3 Cr at 3.03 to 3.19 Å. On Cr it would change the volume by +17.2 Å³, and has 5 Si at 2.71 to 2.76 Å, 6 Ni at 2.74 to 2.81 Å and 4 Cr at 3.06 to 3.22 Å. On Ni it would change the volume by +23.0 Å³, and has 4 Si at 2.61 to 2.65 Å, 6 Cr at 2.78 to 2.91 Å and 2 Ni at 2.80 Å.", "No site between the atoms was calculated. Each cell was relaxed again after the Bi had been pushed 0.3 Å off its place, so that no symmetry could hold it. That gained no more than 0.02 eV. A lower form may still have been missed. Zero-point motion and the entropy of vibrations are left out.", "The remaining notes are on the crystal's structure and ground state.", "In its magnetic order, a distortion shifts atoms by up to 0.02 Å, which is averaged out in the structure that is given."]}, "run_times": {"this_property": ["Choice of a supercell: 2 s on 16 vCPUs (AMD EPYC).", "r²SCAN single point, 9 runs (spin-polarised): from 5.5 min (24 atoms, 525 k-points) to 25 min (72 atoms, 175 k-points) on 16 vCPUs (Intel Xeon), summing to 1.8 h.", "r²SCAN relaxation in a fixed cell, 18 runs (72 atoms, 3×3×3 k-mesh, spin-polarised): from 4.0 min (5 steps) to 9.5 min (7 steps) on 16 vCPUs, summing to 1.9 h.", "Together these used 59 vCPU-hours.", "Its runs, timed or not, include those on the perfect crystal, but not any shared ones behind its elements' energies and its competing phases."]}}